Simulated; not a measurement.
{"fragment": "flake-C13", "formula": "C13", "abbreviations": {"flake-C13": "three fused rings of six bare carbon atoms, around one that they share, C13"}, "face": "Ru(10-15)", "about": "Part of a survey of atoms and small clusters of C, B, Si and P, some with N or O, which a precursor or co-reactant might leave in the thermal atomic layer deposition of Ru on itself. The slab was cut from the crystal at rev-vdW-DF2's lattice (a = 2.711, c = 4.276 Å), and is 7.2 Å thick, with its lowest 50% of atoms held. It has narrow (0001) terraces, between steps of both close-packed sorts. In rev-vdW-DF2's tests of this slab with Cl, CO and an adatom, a finer k-mesh than the energies' moved an energy of adsorption by up to 0.01 eV (0.6%), a wider cell (where the site was the same) by 0.01 eV (0.6%), and more held layers by 0.13 eV (7.0%), where the percentages are of those energies' mean size.", "method": "Plane-wave PAW DFT. rev-vdW-DF2 made the structures and vibrations, from starts that learned potentials proposed, and r²SCAN+rVV10, optB88-vdW and RPBE are single points on those structures. optB88-vdW is close kin to rev-vdW-DF2, so their agreement shows little, and RPBE has no dispersion, so it binds large fragments too weakly. A star marks what is adsorbed. Each fragment is alone in its cell on a clean face, where a film that grows is crowded and rough. Energies are electronic, with no zero-point energy unless they say so. The slab is Ru100, with its lowest 50 atoms held, in a cell of 1.69 nm² by 22.5 Å, with a dipole correction. Its k-mesh is 2×2 shifted for structures and 2×2 shifted for energies, which are extrapolated from a Gaussian smearing of 0.2 eV. Each energy had a search for lower electronic states. rev-vdW-DF2's also tested for a magnet, and the other methods have spin only where it found one. Free molecules and solids were relaxed in rev-vdW-DF2 too, in cells and meshes of their own, and each method has one cutoff for them and the slab. Atoms count as bonded within 1.22 times the sum of their covalent radii plus 0.1 Å, and hollows of different stacking aren't told apart. Wavenumbers are with the slab held still, so by the reduced mass the stretch of a bond to one of its atoms is too low, by up to about half where that atom is much the lighter.", "search": "The learned potential PET-MAD relaxed 112 starts, which were made by docking it at random sites. It then tried 96 changes to the lowest. Another learned potential relaxed 144 more starts. DFT relaxed 2 of the proposed structures.", "known_errors": ["Against 9 binding energies of H, O and small molecules on Ru, Rh and Ir, derived from measurements, the mean absolute error was 0.33 eV (29% of the mean size) in rev-vdW-DF2, 0.49 (43%) in r²SCAN+rVV10, 0.33 (29%) in optB88-vdW and 0.29 (25%) in RPBE. In rev-vdW-DF2, all of them were too strong. RPBE's error is mostly that of NH₃ and two alkanes, which it binds too weakly or not at all. In rev-vdW-DF2, 7 differences between them of over 0.2 eV (0.61 on average) were 25% off, and 100% had the right sign. So rev-vdW-DF2 missed our pass mark (0.2 eV and 25%, with differences under 50% off and 85% right in sign). Trends between faces are barely tested. No measured case had a halogen, a precursor or a large ligand, or was on Mo or a compound.", "No measured case had B, Si, P, a bare cluster or a C–C scission, and the error in an energy of formation grows with each atom.", "A random 75 early fragments were searched again, about three times as hard and from another seed. In rev-vdW-DF2 that found a state over 0.1 eV lower (3% of a mean formation energy) in 6 of them, by at most 0.8 eV. The larger ones among them had had about 50 to 65 starts on PET-MAD, where later ones have 112."], "first_starts_that_became_something_else_on_PET-MAD": {"[C][C][C]1[C][C][C][C]2[C][C][C][C]([C])[C]12*": 3, "[C][C]1[C][C]2[C][C][C][C]3[C][C][C][C]1[C]32*": 2, "[C][C]1[C][C][C]2[C][C][C][C]3[C][C][C]1[C]23*": 1, "[C][C]1[C][C][C][C]2[C]1[C]1[C][C][C]([C])[C]21*": 1, "others": 1}, "formation_energy_eV": {"reaction": "13 CH4(g) → flake-C13* + 26 H2(g)", "rev-vdW-DF2": 18.26, "r²SCAN+rVV10": 20.39, "optB88-vdW": 18.73, "RPBE": 22.81, "range": "4.55 eV, 23% of their mean size (2.13 eV without RPBE)", "signs": "agree"}, "formation_energy_per_atom_eV": {"rev-vdW-DF2": 1.4, "r²SCAN+rVV10": 1.57, "optB88-vdW": 1.44, "RPBE": 1.75}, "in_rev-vdW-DF2": {"bonded": "C to 2 Ru (×4); C to 1 Ru (×4); C to 3 Ru (×4)", "bonds_to_the_slab_Å": {"C1–Ru(s)": [2.07, 2.23], "C2–Ru(s)": [2.15, 2.18], "C3–Ru(s)": [2.45], "C4–Ru(s)": [2.15, 2.18], "C5–Ru(s)": [2.07, 2.24], "C6–Ru(s)": [2.24, 2.28, 2.5], "C7–Ru(s)": [2.16], "C8–Ru(s)": [2.17, 2.36, 2.43], "C9–Ru(s)": [1.94], "C10–Ru(s)": [2.17, 2.37, 2.43], "C11–Ru(s)": [2.16], "C12–Ru(s)": [2.23, 2.29, 2.49]}, "own_bonds_Å": {"C1–C2": 1.41, "C2–C3": 1.45, "C3–C4": 1.45, "C4–C5": 1.41, "C5–C6": 1.43, "C6–C7": 1.5, "C7–C8": 1.46, "C8–C9": 1.42, "C9–C10": 1.42, "C10–C11": 1.46, "C1–C12": 1.43, "C11–C12": 1.5, "C3–C13": 1.44, "C7–C13": 1.49, "C11–C13": 1.49}, "bader_charge_e": -2.58, "bader_charges_e": {"C1": -0.29, "C2": -0.32, "C3": 0.01, "C4": -0.32, "C5": -0.29, "C6": -0.24, "C7": -0.09, "C8": -0.22, "C9": -0.26, "C10": -0.22, "C11": -0.09, "C12": -0.24, "C13": -0.04}, "work_function_eV": {"clean": 4.87, "with_it": 5.13}, "d_band_centre_of_the_bonded_atoms_when_clean_eV": -1.44, "largest_move_of_a_slab_atom_Å": 0.25, "wavenumbers_cm-1": "162 170 219 222 286 324 369 388 407 410 449 473 474 487 500 524 540 570 604 633 636 699 727 738 743 880 911 982 997 1025 1084 1090 1139 1177 1182 1203 1245 1266 1280", "poses_and_their_eV_above_it_on_the_structures_mesh": [["C to 2 Ru (×4); C to 1 Ru (×4); C to 3 Ru (×4)", 0.0], ["C to 2 Ru (×7); C to 1 Ru (×5); C to 3 Ru", 0.84]], "structure_Å": "C1 0.00 0.00 0.67; C2 0.11 1.34 1.06; C3 -1.09 2.12 1.33; C4 -1.09 3.54 1.06; C5 -2.27 4.19 0.67; C6 -3.59 3.63 0.73; C7 -3.61 2.23 1.27; C8 -4.88 1.52 1.39; C9 -4.76 0.13 1.69; C10 -3.66 -0.73 1.39; C11 -2.37 -0.05 1.27; C12 -1.18 -0.80 0.73; C13 -2.36 1.43 1.36; Ru(s) -0.15 -0.45 -1.52; Ru(s) 1.83 0.63 -0.07; Ru(s) 0.64 3.06 -0.12; Ru(s) -0.75 5.38 -0.07; Ru(s) -2.73 4.30 -1.52; Ru(s) -5.24 4.40 -0.57; Ru(s) -4.06 2.03 -0.83; Ru(s) -6.49 2.21 0.12; Ru(s) -5.44 -0.24 -0.09; Ru(s) -2.78 -0.32 -0.83; Ru(s) -3.96 -2.46 0.12; Ru(s) -1.44 -2.60 -0.57"}, "run_times": ["a search for a fragment's poses with the learned potential PET-MAD (113 atoms): 873 s on 16 vCPUs (AMD EPYC).", "relaxations with a learned potential, and not DFT (113 atoms): 10 s on one shared H100.", "rev-vdW-DF2 relaxation of a slab, 3 runs (100 to 113 atoms): 60 to 303 s each on 16 vCPUs (AMD EPYC).", "rev-vdW-DF2 single point on a slab, with a search for lower electronic states, 3 runs (100 to 113 atoms): 82 to 747 s each on 16 vCPUs (AMD EPYC, Intel Xeon).", "r²SCAN+rVV10 single point on a slab, with a search for lower electronic states, 2 runs (100 to 113 atoms): 312 to 621 s each on 16 vCPUs (AMD EPYC, Intel Xeon).", "optB88-vdW single point on a slab, with a search for lower electronic states, 2 runs (100 to 113 atoms): 65 to 94 s each on 16 vCPUs (AMD EPYC).", "RPBE single point on a slab, with a search for lower electronic states, 2 runs (100 to 113 atoms): 55 to 58 s each on 16 vCPUs (AMD EPYC).", "rev-vdW-DF2 force constants of an adsorbate by finite differences in the DFT code, 3 runs (113 atoms): 862 to 2,258 s each on 16 vCPUs (Intel Xeon)."]}